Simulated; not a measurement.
{"series": "Selective deposition: RuCpEt(CO)₂ [dicarbonyl(cyclopentadienyl)(ethyl)ruthenium], with no inhibitor, on two surfaces. The first is each member in turn, and the second is amorphous SiO₂ with 4.1 OH per nm²", "what_changes": "the first surface", "about": "These values are gathered from the members' own records, and the series may have further members that aren't given here. A pair of members is compared in the methods that have both. The methods disagree on it if two put it in opposite orders, each by more than any stated margin, and it's otherwise too close to tell if one is within that margin. Signs are counted likewise. A percentage is null where the mean size is within the margin. Agreement between methods doesn't show that they're right.", "quantities": [{"quantity": "log₁₀ of the precursor's uptake on the first surface over that on the second, at 250 °C", "methods_and_checks": ["Plane-wave PAW DFT, on periodic slabs. Learned potentials quenched any glass and proposed the poses and paths, and r²SCAN+rVV10 refined the lowest, so it gives the structures, bond lengths and charges. The other functionals' energies are single points on those structures, with hybrids only where the slab has a gap. A lower pose or path may exist, and only a few sorts of first reaction were searched. Rates are by transition-state theory, with the precursor at 10 Pa, and some vibrations only estimated. They can't exceed the collisions, so methods that reach that limit agree whatever their barriers. The precursor's uptake is how often an empty site gains it for at least a second. Where the bound molecule stays that long, every collision is assumed to count, less any that a calculated saddle before that state turns back. Otherwise it's the collisions times the chance of its likeliest reaction that leaves its central atom there. It has a range where a product can fall back or carry that atom off, or where the whole molecule, if it ignored its neighbours, would fill most sites but leaves within a second, as the further step that uses that state up takes a second or no time. Where r²SCAN+rVV10 has a by-product leave within that second, its calculated exit is the further step, and gives no range. A method that gives a member such a range has no value for it, so the tallies leave it out, and can overstate the agreement. An H that splits off on a metal is assumed not to return. rev-vdW-DF2 and optB88-vdW are close kin, so their agreement shows little. A star marks what is bound to the surface, and ·H a molecule or ligand that has taken up a hydrogen. This method's transition states missed our check against measurements: r²SCAN+rVV10 put 18 of 19, mostly of small molecules on silicon and metals, lower against the gas than experiments do, and was off by 0.38 eV on average (76% of their mean size, or 3.7 decades in a rate at 250 °C), and rev-vdW-DF2 by 0.30 eV (59%). A second check judged r²SCAN+rVV10's mean errors by pass marks that we fixed beforehand. Its measurements are mostly of small molecules, and its desorptions mostly of weakly bound ones, near 200 K. The 55 free-energy barriers to desorption from metals were 22% off, mostly too high, which passes, but is no better than guessing one value for all (rev-vdW-DF2 was 30% off, mostly too low, and misses). Without Au and Ag r²SCAN+rVV10's error is 32%, which would miss. The 31 on bare oxides and graphite were 18% off, which passes (rev-vdW-DF2 was 29% off, and misses). The 20 prefactors of desorption were 1.5 decades off, mostly too high, which only just passes, but is no better than guessing one value for all. The 16 free-energy barriers to a first reaction on metals were 26% off, mostly too low, which misses (rev-vdW-DF2 was 26% off, mostly too low, and misses). The 14 free-energy barriers to a layer's decomposition on metals were 51% off, mostly too high, which misses, and is no better than guessing one value for all (rev-vdW-DF2 was 50% off, and misses). The worst was four times too high, in a perfect layer that left its fragments no free site, and 3 more layers gave no value. The 10 chances that a precursor reacts at a collision were 4.2 decades off, too high in 8, which misses, and is no better than guessing one value for all (rev-vdW-DF2 was 4.0 decades off, too high in 8, and misses). About half of those references are our estimates from the dose that saturates a face, whereas the calculation is for its best site. The 12 chances that H₂ or CH₄ reacts at a collision with a metal were 1.6 decades off, too high in 12, which passes (rev-vdW-DF2 was 1.0 decades off, too high in 10, and passes). The 43 full layers' densities were 27% off, which misses. On metals the outcome was right for 42 of 43 molecules that react on heating, and 18 of 27 that leave whole, which misses. Another 5 of its slowest cases hadn't ended. No rate was checked for a precursor of Mo, Ru or Hf, on a native oxide, or for any precursor on a layer. Such calculations failed our test of whether they predict a measured selectivity. A kinetic rule, which we fixed beforehand, turned their energies into a call of growth on one surface, on the other, or with no selectivity. It was right for 22 of 50 published cases (44%), where always saying “no selectivity” is right for 25. Of the 25 selective cases it got 6 and had 3 backwards, and it called 9 of the other 25 selective. Where all the functionals agreed it was right for 19 of 38. On 24 further cases it got 11, as does that same guess. This tests the slabs, the energies and that rule together, and says nothing of any one energy's accuracy. The simpler comparisons of rates that are given here weren't tested themselves, and neither they nor the methods' agreement should be read as a forecast of whether or where a film grows. Each surface is one small, ideal patch, which is taken to stay as it is. A rate is that of the most reactive site that was found, however scarce, so a face with few such sites can seem as reactive as one with many. Steps, grain boundaries, dirt, later reactions, the precursor's decomposition in the gas and the growth of nuclei are left out, so a ratio of first steps' rates isn't a film's selectivity."], "members": [{"member": "Cu₂O(100) with 5.6 bridging OH per nm² (a model of copper's native oxide)", "note": "By r²SCAN+rVV10, on oxidised Cu the precursor is taken up by reacting (O–H* + RuCpEt(CO)₂ → O–RuEt(CO)₂* + CpH), at about 10^-6 s⁻¹. On oxidised Cu part of that reaction's way has no calculated top, so the rate may be too high. On SiO₂ the precursor is taken up by reacting (O–H* + RuCpEt(CO)₂ → O–Ru(C₅H₅)(CO)₂* + C₂H₆), at very roughly 10^-2 s⁻¹. On SiO₂ the top is approximate, so the rate is rough. Its calculated uptake is at least tenfold faster on SiO₂ by all 4 methods. Its binding on oxidised Cu has these doubts. D3's coefficients for Ru switch near these structures, by a step of about 0.12 eV for each such atom, so HSE06-D3(BJ)'s values are less sure. Its reaction on oxidised Cu has these doubts. A stretch of its way has no located saddle, and a higher one may lie there. Its binding on SiO₂ has these doubts. D3's coefficients for Ru switch near these structures, by a step of about 0.08 eV for each such atom, so HSE06-D3(BJ)'s values are less sure. Its reaction on SiO₂ has these doubts. Its top is the highest structure on the lowest way through all that DFT's search calculated, and may be no true saddle.", "rev-vdW-DF2": -6.3, "optB88-vdW": -7.2, "HSE06-D3(BJ)": -4.5}, {"member": "Si(100)-(2×1), with one H on each dimer atom", "note": "By r²SCAN+rVV10, on H-terminated Si the precursor is taken up by reacting (Si–H* + RuCpEt(CO)₂ → Si–RuEt(CO)₂* + CpH), at under 10^-10 s⁻¹. On SiO₂ the precursor is taken up by reacting (O–H* + RuCpEt(CO)₂ → O–Ru(C₅H₅)(CO)₂* + C₂H₆), at very roughly 10^-2 s⁻¹. On SiO₂ the top is approximate, so the rate is rough. Its calculated uptake is at least tenfold faster on SiO₂ by all 5 methods. Its binding on H-terminated Si has these doubts. D3's coefficients for Ru switch near these structures, by a step of about 0.12 eV for each such atom, so HSE06-D3(BJ)'s values are less sure. Its binding on SiO₂ has these doubts. D3's coefficients for Ru switch near these structures, by a step of about 0.08 eV for each such atom, so HSE06-D3(BJ)'s values are less sure. Its reaction on SiO₂ has these doubts. Its top is the highest structure on the lowest way through all that DFT's search calculated, and may be no true saddle. Our H-terminated Si(100) is taken to keep all its H, but a dimer's loss of H₂ costs only 2.2 eV on average in r²SCAN+rVV10. So a hot face has some bare dimers, whose reactions are left out, and can outweigh those that are given.", "r²SCAN+rVV10": -11.4, "rev-vdW-DF2": -10.6, "optB88-vdW": -12.0, "HSE06-D3(BJ)": -10.9, "ωB97M-V": -14.2}, {"member": "a disordered RuO₂ layer on Ru(0001), with 3.8 OH per nm² (a model of ruthenium's native oxide)", "note": "By r²SCAN+rVV10, on oxidised Ru the precursor is taken up by reacting (RuCpEt(CO)₂ → C₉H₉O₂Ru* + H*, by C–H scission), at about 10^1 s⁻¹, or at about 10^3 s⁻¹ if the product of another path (RuCpEt(CO)₂ → Ru(C₅H₅)(CO)₂* + Et*), which can fall back, is used up at once. On SiO₂ the precursor is taken up by reacting (O–H* + RuCpEt(CO)₂ → O–Ru(C₅H₅)(CO)₂* + C₂H₆), at very roughly 10^-2 s⁻¹. On SiO₂ the top is approximate, so the rate is rough. Its calculated uptake is at least tenfold faster on oxidised Ru by r²SCAN+rVV10, but left undecided between the two by rev-vdW-DF2 and optB88-vdW. It's over 1 s⁻¹ on both by optB88-vdW. Its binding on SiO₂ has these doubts. D3's coefficients for Ru switch near these structures, by a step of about 0.08 eV for each such atom, so HSE06-D3(BJ)'s values are less sure. Its reaction on SiO₂ has these doubts. Its top is the highest structure on the lowest way through all that DFT's search calculated, and may be no true saddle."}, {"member": "amorphous Si₃N₄ with 4.3 NH₂ and 4.3 NH per nm²", "note": "By r²SCAN+rVV10, on Si₃N₄ the precursor is taken up by reacting (RuCpEt(CO)₂ → RuC₉H₁₀O₂*, with new covalent bonds), at about 10^-8 s⁻¹. On SiO₂ the precursor is taken up by reacting (O–H* + RuCpEt(CO)₂ → O–Ru(C₅H₅)(CO)₂* + C₂H₆), at very roughly 10^-2 s⁻¹. On SiO₂ the top is approximate, so the rate is rough. Its calculated uptake is at least tenfold faster on SiO₂ by all 5 methods. Its binding on Si₃N₄ has these doubts. D3's coefficients for Ru switch near these structures, by a step of about 0.13 eV for each such atom, so HSE06-D3(BJ)'s values are less sure. Its binding on SiO₂ has these doubts. D3's coefficients for Ru switch near these structures, by a step of about 0.08 eV for each such atom, so HSE06-D3(BJ)'s values are less sure. Its reaction on SiO₂ has these doubts. Its top is the highest structure on the lowest way through all that DFT's search calculated, and may be no true saddle.", "r²SCAN+rVV10": -5.7, "HSE06-D3(BJ)": -5.4, "ωB97M-V": -6.8}, {"member": "amorphous WO₃ with 4.1 OH per nm² (a model of tungsten's native oxide)", "note": "By r²SCAN+rVV10, on oxidised W the precursor is taken up by reacting (O–H* + RuCpEt(CO)₂ → O–Ru(C₅H₅)(CO)₂* + C₂H₆), at about 10^0 s⁻¹. On oxidised W that reaction may have an easier way than the one that is given, so the rate may be too low. On SiO₂ the precursor is taken up by reacting (O–H* + RuCpEt(CO)₂ → O–Ru(C₅H₅)(CO)₂* + C₂H₆), at very roughly 10^-2 s⁻¹. On SiO₂ the top is approximate, so the rate is rough. Its calculated uptake is at least tenfold faster on oxidised W by r²SCAN+rVV10, rev-vdW-DF2 and HSE06-D3(BJ), but within tenfold on the two by optB88-vdW. It's over 1 s⁻¹ on both by optB88-vdW. Its binding on oxidised W has these doubts. D3's coefficients for W switch near these structures, by a step of about 0.13 eV for each such atom, so HSE06-D3(BJ)'s values are less sure. Its reaction on oxidised W has these doubts. Another proposed path, which might be lower, came to nothing in DFT. Its binding on SiO₂ has these doubts. D3's coefficients for Ru switch near these structures, by a step of about 0.08 eV for each such atom, so HSE06-D3(BJ)'s values are less sure. Its reaction on SiO₂ has these doubts. Its top is the highest structure on the lowest way through all that DFT's search calculated, and may be no true saddle.", "r²SCAN+rVV10": 1.7, "rev-vdW-DF2": 1.1, "optB88-vdW": 0.5, "HSE06-D3(BJ)": 2.5}, {"member": "bare C54-TiSi₂(001)", "note": "By r²SCAN+rVV10, on TiSi₂(001) the precursor binds by 2.8 eV and stays, and is assumed to be taken up at every collision, which is an upper limit, as any barrier on its way in is left out. On TiSi₂(001) its bound state already has a bond far longer than in the gas, and so is partly reacted. On TiSi₂(001) the face has to rearrange to reach its bound state. On SiO₂ the precursor is taken up by reacting (O–H* + RuCpEt(CO)₂ → O–Ru(C₅H₅)(CO)₂* + C₂H₆), at very roughly 10^-2 s⁻¹. On SiO₂ the top is approximate, so the rate is rough. Its calculated uptake is at least tenfold faster on TiSi₂(001) by all 3 methods. It's over 1 s⁻¹ on both by optB88-vdW. Its binding on TiSi₂(001) has these doubts. The face has rearranged under the bound molecule, in that 1 of its Si–Si bonds parted. The binding includes that, and no barrier to it was searched for. The bound molecule has a bond far longer than in the gas (C–O, by 28%), so it's only loosely called whole. Its binding on SiO₂ has these doubts. D3's coefficients for Ru switch near these structures, by a step of about 0.08 eV for each such atom, so HSE06-D3(BJ)'s values are less sure. Its reaction on SiO₂ has these doubts. Its top is the highest structure on the lowest way through all that DFT's search calculated, and may be no true saddle.", "r²SCAN+rVV10": 6.1, "rev-vdW-DF2": 6.4, "optB88-vdW": 3.5}, {"member": "bare Co(0001)", "note": "By r²SCAN+rVV10, on Co(0001) the precursor binds by 2.3 eV and stays, and is assumed to be taken up at every collision, which is an upper limit, as any barrier on its way in is left out. On SiO₂ the precursor is taken up by reacting (O–H* + RuCpEt(CO)₂ → O–Ru(C₅H₅)(CO)₂* + C₂H₆), at very roughly 10^-2 s⁻¹. On SiO₂ the top is approximate, so the rate is rough. Its calculated uptake is at least tenfold faster on Co(0001) by all 3 methods. It's over 1 s⁻¹ on both by optB88-vdW. Its binding on SiO₂ has these doubts. D3's coefficients for Ru switch near these structures, by a step of about 0.08 eV for each such atom, so HSE06-D3(BJ)'s values are less sure. Its reaction on SiO₂ has these doubts. Its top is the highest structure on the lowest way through all that DFT's search calculated, and may be no true saddle.", "r²SCAN+rVV10": 6.1, "rev-vdW-DF2": 6.4, "optB88-vdW": 3.5}, {"member": "bare Mo(110)", "note": "By r²SCAN+rVV10, on Mo(110) the precursor binds by 4.3 eV and stays, and is assumed to be taken up at every collision, which is an upper limit, as any barrier on its way in is left out. On SiO₂ the precursor is taken up by reacting (O–H* + RuCpEt(CO)₂ → O–Ru(C₅H₅)(CO)₂* + C₂H₆), at very roughly 10^-2 s⁻¹. On SiO₂ the top is approximate, so the rate is rough. Its calculated uptake is at least tenfold faster on Mo(110) by all 3 methods. It's over 1 s⁻¹ on both by optB88-vdW. Its binding on SiO₂ has these doubts. D3's coefficients for Ru switch near these structures, by a step of about 0.08 eV for each such atom, so HSE06-D3(BJ)'s values are less sure. Its reaction on SiO₂ has these doubts. Its top is the highest structure on the lowest way through all that DFT's search calculated, and may be no true saddle.", "r²SCAN+rVV10": 6.1, "rev-vdW-DF2": 6.4, "optB88-vdW": 3.5}, {"member": "bare Pt(111)", "note": "By r²SCAN+rVV10, on Pt(111) the precursor binds by 2.7 eV and stays, and is assumed to be taken up at every collision, which is an upper limit, as any barrier on its way in is left out. On SiO₂ the precursor is taken up by reacting (O–H* + RuCpEt(CO)₂ → O–Ru(C₅H₅)(CO)₂* + C₂H₆), at very roughly 10^-2 s⁻¹. On SiO₂ the top is approximate, so the rate is rough. Its calculated uptake is at least tenfold faster on Pt(111) by all 3 methods. It's over 1 s⁻¹ on both by optB88-vdW. Its binding on Pt(111) has these doubts. The program warned of the electronic state or energy of the bound molecule (unconfirmed nonmagnetic state). Its binding on SiO₂ has these doubts. D3's coefficients for Ru switch near these structures, by a step of about 0.08 eV for each such atom, so HSE06-D3(BJ)'s values are less sure. Its reaction on SiO₂ has these doubts. Its top is the highest structure on the lowest way through all that DFT's search calculated, and may be no true saddle.", "r²SCAN+rVV10": 6.1, "rev-vdW-DF2": 6.4, "optB88-vdW": 3.5}, {"member": "bare Ru(0001)", "note": "By r²SCAN+rVV10, on Ru(0001) the precursor binds by 3.2 eV and stays, and is assumed to be taken up at every collision, which is an upper limit, as any barrier on its way in is left out. On SiO₂ the precursor is taken up by reacting (O–H* + RuCpEt(CO)₂ → O–Ru(C₅H₅)(CO)₂* + C₂H₆), at very roughly 10^-2 s⁻¹. On SiO₂ the top is approximate, so the rate is rough. Its calculated uptake is at least tenfold faster on Ru(0001) by all 3 methods. It's over 1 s⁻¹ on both by optB88-vdW. Its binding on SiO₂ has these doubts. D3's coefficients for Ru switch near these structures, by a step of about 0.08 eV for each such atom, so HSE06-D3(BJ)'s values are less sure. Its reaction on SiO₂ has these doubts. Its top is the highest structure on the lowest way through all that DFT's search calculated, and may be no true saddle.", "r²SCAN+rVV10": 6.1, "rev-vdW-DF2": 6.4, "optB88-vdW": 3.5}, {"member": "bare TiN(100)", "note": "By r²SCAN+rVV10, on TiN(100) the precursor is taken up by reacting (RuCpEt(CO)₂ → Ru(C₅H₅)(CO)₂* + Et*), at about 10^3 s⁻¹, or at about 10^4 s⁻¹ if the whole molecule, which fills most sites but leaves within a second, is used up at once. On TiN(100) that uptake is an empty site's, but most sites hold the whole molecule, and so react at about 10^1 s⁻¹. On SiO₂ the precursor is taken up by reacting (O–H* + RuCpEt(CO)₂ → O–Ru(C₅H₅)(CO)₂* + C₂H₆), at very roughly 10^-2 s⁻¹. On SiO₂ the top is approximate, so the rate is rough. Its calculated uptake is at least tenfold faster on TiN(100) by all 3 methods. It's over 1 s⁻¹ on both by optB88-vdW. Its reaction on TiN(100) has these doubts. Its reaction energy is that of a lower form of the product, to which no way was calculated. Its binding on SiO₂ has these doubts. D3's coefficients for Ru switch near these structures, by a step of about 0.08 eV for each such atom, so HSE06-D3(BJ)'s values are less sure. Its reaction on SiO₂ has these doubts. Its top is the highest structure on the lowest way through all that DFT's search calculated, and may be no true saddle.", "optB88-vdW": 1.8}, {"member": "bare W(110)", "note": "By r²SCAN+rVV10, on W(110) the precursor binds by 4.5 eV and stays, and is assumed to be taken up at every collision, which is an upper limit, as any barrier on its way in is left out. On SiO₂ the precursor is taken up by reacting (O–H* + RuCpEt(CO)₂ → O–Ru(C₅H₅)(CO)₂* + C₂H₆), at very roughly 10^-2 s⁻¹. On SiO₂ the top is approximate, so the rate is rough. Its calculated uptake is at least tenfold faster on W(110) by all 3 methods. It's over 1 s⁻¹ on both by optB88-vdW. Its binding on SiO₂ has these doubts. D3's coefficients for Ru switch near these structures, by a step of about 0.08 eV for each such atom, so HSE06-D3(BJ)'s values are less sure. Its reaction on SiO₂ has these doubts. Its top is the highest structure on the lowest way through all that DFT's search calculated, and may be no true saddle.", "r²SCAN+rVV10": 6.1, "rev-vdW-DF2": 6.4, "optB88-vdW": 3.5}, {"member": "bare cubic TaN(100), distorted", "note": "By r²SCAN+rVV10, on TaN(100) the precursor binds by 3.0 eV and stays, and is assumed to be taken up at every collision, which is an upper limit, as any barrier on its way in is left out. On SiO₂ the precursor is taken up by reacting (O–H* + RuCpEt(CO)₂ → O–Ru(C₅H₅)(CO)₂* + C₂H₆), at very roughly 10^-2 s⁻¹. On SiO₂ the top is approximate, so the rate is rough. Its calculated uptake is at least tenfold faster on TaN(100) by all 3 methods. It's over 1 s⁻¹ on both by optB88-vdW. Its binding on TaN(100) has these doubts. The single point of the bound molecule has a force of 0.13 eV/Å, where the run that made its structure had 0.02. That run had no spin, and the single point has moments. Its binding on SiO₂ has these doubts. D3's coefficients for Ru switch near these structures, by a step of about 0.08 eV for each such atom, so HSE06-D3(BJ)'s values are less sure. Its reaction on SiO₂ has these doubts. Its top is the highest structure on the lowest way through all that DFT's search calculated, and may be no true saddle. Our TaN(100) has only three planes, which may be too few. ", "r²SCAN+rVV10": 6.1, "rev-vdW-DF2": 6.4, "optB88-vdW": 3.5}, {"member": "wurtzite CoO(0001) with 5.7 bridging OH per nm² (a model of cobalt's native oxide)", "note": "By r²SCAN+rVV10, on oxidised Co the precursor is taken up by reacting (O–H* + RuCpEt(CO)₂ → O–RuEt(CO)₂* + CpH), at about 10^-6 s⁻¹, or at very roughly 10^-1 s⁻¹ if the product of another path (RuCpEt(CO)₂ → C₉H₉O₂Ru* + H*, by C–H scission), which can fall back, is used up at once. On SiO₂ the precursor is taken up by reacting (O–H* + RuCpEt(CO)₂ → O–Ru(C₅H₅)(CO)₂* + C₂H₆), at very roughly 10^-2 s⁻¹. On SiO₂ the top is approximate, so the rate is rough. Its calculated uptake is left undecided between the two by r²SCAN+rVV10, rev-vdW-DF2 and HSE06-D3(BJ), but at least tenfold faster on SiO₂ by optB88-vdW. Its binding on oxidised Co has these doubts. D3's coefficients for Ru switch near these structures, by a step of about 0.12 eV for each such atom, so HSE06-D3(BJ)'s values are less sure. Its binding on SiO₂ has these doubts. D3's coefficients for Ru switch near these structures, by a step of about 0.08 eV for each such atom, so HSE06-D3(BJ)'s values are less sure. Its reaction on SiO₂ has these doubts. Its top is the highest structure on the lowest way through all that DFT's search calculated, and may be no true saddle. On the cobalt oxide, rev-vdW-DF2 and optB88-vdW nearly close the slab's gap (to 0.1 and 0.2 eV, against 0.9 in r²SCAN+rVV10 and 2.6 in HSE06-D3(BJ)), so their values there deserve less trust. For two layers' loss by heat they put the products 0.4 to 1.1 eV (18 to 36%) below r²SCAN+rVV10's, where HSE06-D3(BJ) put them 0.3 eV above."}]}, {"quantity": "the precursor's binding energy on the first clean surface less that on the second, in eV, which is negative where the first binds it more strongly", "methods_and_checks": ["Plane-wave PAW DFT, on periodic slabs. Learned potentials quenched any glass and proposed the poses and paths, and r²SCAN+rVV10 refined the lowest, so it gives the structures, bond lengths and charges. The other functionals' energies are single points on those structures, with hybrids only where the slab has a gap. A lower pose or path may exist, and only a few sorts of first reaction were searched. This method's transition states missed our check against measurements: r²SCAN+rVV10 put 18 of 19, mostly of small molecules on silicon and metals, lower against the gas than experiments do, and was off by 0.38 eV on average (76% of their mean size, or 3.7 decades in a rate at 250 °C), and rev-vdW-DF2 by 0.30 eV (59%). A second check judged r²SCAN+rVV10's mean errors by pass marks that we fixed beforehand. Its measurements are mostly of small molecules, and its desorptions mostly of weakly bound ones, near 200 K. The 55 free-energy barriers to desorption from metals were 22% off, mostly too high, which passes, but is no better than guessing one value for all (rev-vdW-DF2 was 30% off, mostly too low, and misses). Without Au and Ag r²SCAN+rVV10's error is 32%, which would miss. The 31 on bare oxides and graphite were 18% off, which passes (rev-vdW-DF2 was 29% off, and misses). The 20 prefactors of desorption were 1.5 decades off, mostly too high, which only just passes, but is no better than guessing one value for all. The 16 free-energy barriers to a first reaction on metals were 26% off, mostly too low, which misses (rev-vdW-DF2 was 26% off, mostly too low, and misses). The 14 free-energy barriers to a layer's decomposition on metals were 51% off, mostly too high, which misses, and is no better than guessing one value for all (rev-vdW-DF2 was 50% off, and misses). The worst was four times too high, in a perfect layer that left its fragments no free site, and 3 more layers gave no value. The 10 chances that a precursor reacts at a collision were 4.2 decades off, too high in 8, which misses, and is no better than guessing one value for all (rev-vdW-DF2 was 4.0 decades off, too high in 8, and misses). About half of those references are our estimates from the dose that saturates a face, whereas the calculation is for its best site. The 12 chances that H₂ or CH₄ reacts at a collision with a metal were 1.6 decades off, too high in 12, which passes (rev-vdW-DF2 was 1.0 decades off, too high in 10, and passes). The 43 full layers' densities were 27% off, which misses. On metals the outcome was right for 42 of 43 molecules that react on heating, and 18 of 27 that leave whole, which misses. Another 5 of its slowest cases hadn't ended. No rate was checked for a precursor of Mo, Ru or Hf, on a native oxide, or for any precursor on a layer. These are calculated steps on ideal slabs, and no forecast of whether or where a film grows, even where the methods agree. A rule that we built on such steps called 22 of 50 published cases of selective deposition rightly (44%), where always saying “no selectivity” gets 25."], "members": [{"member": "Cu₂O(100) with 5.6 bridging OH per nm² (a model of copper's native oxide)", "note": "Its binding on oxidised Cu has these doubts. D3's coefficients for Ru switch near these structures, by a step of about 0.12 eV for each such atom, so HSE06-D3(BJ)'s values are less sure. Its binding on SiO₂ has these doubts. D3's coefficients for Ru switch near these structures, by a step of about 0.08 eV for each such atom, so HSE06-D3(BJ)'s values are less sure.", "r²SCAN+rVV10": 0.24, "rev-vdW-DF2": 0.31, "optB88-vdW": 0.46, "HSE06-D3(BJ)": 0.23}, {"member": "Si(100)-(2×1), with one H on each dimer atom", "note": "Its binding on H-terminated Si has these doubts. D3's coefficients for Ru switch near these structures, by a step of about 0.12 eV for each such atom, so HSE06-D3(BJ)'s values are less sure. Its binding on SiO₂ has these doubts. D3's coefficients for Ru switch near these structures, by a step of about 0.08 eV for each such atom, so HSE06-D3(BJ)'s values are less sure. Our H-terminated Si(100) is taken to keep all its H, but a dimer's loss of H₂ costs only 2.2 eV on average in r²SCAN+rVV10. So a hot face has some bare dimers, whose reactions are left out, and can outweigh those that are given.", "r²SCAN+rVV10": 0.56, "rev-vdW-DF2": 0.48, "optB88-vdW": 0.64, "HSE06-D3(BJ)": 0.53, "ωB97M-V": 0.41}, {"member": "a disordered RuO₂ layer on Ru(0001), with 3.8 OH per nm² (a model of ruthenium's native oxide)", "note": "Its binding on SiO₂ has these doubts. D3's coefficients for Ru switch near these structures, by a step of about 0.08 eV for each such atom, so HSE06-D3(BJ)'s values are less sure.", "r²SCAN+rVV10": -0.05, "rev-vdW-DF2": 0.15, "optB88-vdW": 0.23}, {"member": "amorphous Si₃N₄ with 4.3 NH₂ and 4.3 NH per nm²", "note": "Its binding on Si₃N₄ has these doubts. D3's coefficients for Ru switch near these structures, by a step of about 0.13 eV for each such atom, so HSE06-D3(BJ)'s values are less sure. Its binding on SiO₂ has these doubts. D3's coefficients for Ru switch near these structures, by a step of about 0.08 eV for each such atom, so HSE06-D3(BJ)'s values are less sure.", "r²SCAN+rVV10": 0.27, "rev-vdW-DF2": 0.26, "optB88-vdW": 0.39, "HSE06-D3(BJ)": 0.25, "ωB97M-V": 0.16}, {"member": "amorphous WO₃ with 4.1 OH per nm² (a model of tungsten's native oxide)", "note": "Its binding on oxidised W has these doubts. D3's coefficients for W switch near these structures, by a step of about 0.13 eV for each such atom, so HSE06-D3(BJ)'s values are less sure. Its binding on SiO₂ has these doubts. D3's coefficients for Ru switch near these structures, by a step of about 0.08 eV for each such atom, so HSE06-D3(BJ)'s values are less sure.", "r²SCAN+rVV10": 0.26, "rev-vdW-DF2": 0.31, "optB88-vdW": 0.39, "HSE06-D3(BJ)": 0.21}, {"member": "bare C54-TiSi₂(001)", "note": "Its binding on TiSi₂(001) has these doubts. The face has rearranged under the bound molecule, in that 1 of its Si–Si bonds parted. The binding includes that, and no barrier to it was searched for. The bound molecule has a bond far longer than in the gas (C–O, by 28%), so it's only loosely called whole. Its binding on SiO₂ has these doubts. D3's coefficients for Ru switch near these structures, by a step of about 0.08 eV for each such atom, so HSE06-D3(BJ)'s values are less sure.", "r²SCAN+rVV10": -1.75, "rev-vdW-DF2": -1.58, "optB88-vdW": -1.13}, {"member": "bare Co(0001)", "note": "Its binding on SiO₂ has these doubts. D3's coefficients for Ru switch near these structures, by a step of about 0.08 eV for each such atom, so HSE06-D3(BJ)'s values are less sure.", "r²SCAN+rVV10": -1.22, "rev-vdW-DF2": -1.03, "optB88-vdW": -0.61}, {"member": "bare Mo(110)", "note": "Its binding on SiO₂ has these doubts. D3's coefficients for Ru switch near these structures, by a step of about 0.08 eV for each such atom, so HSE06-D3(BJ)'s values are less sure.", "r²SCAN+rVV10": -3.23, "rev-vdW-DF2": -2.9, "optB88-vdW": -2.37}, {"member": "bare Pt(111)", "note": "Its binding on Pt(111) has these doubts. The program warned of the electronic state or energy of the bound molecule (unconfirmed nonmagnetic state). Its binding on SiO₂ has these doubts. D3's coefficients for Ru switch near these structures, by a step of about 0.08 eV for each such atom, so HSE06-D3(BJ)'s values are less sure.", "r²SCAN+rVV10": -1.62, "rev-vdW-DF2": -1.17, "optB88-vdW": -0.86}, {"member": "bare Ru(0001)", "note": "Its binding on SiO₂ has these doubts. D3's coefficients for Ru switch near these structures, by a step of about 0.08 eV for each such atom, so HSE06-D3(BJ)'s values are less sure.", "r²SCAN+rVV10": -2.15, "rev-vdW-DF2": -1.75, "optB88-vdW": -1.23}, {"member": "bare TiN(100)", "note": "Its binding on SiO₂ has these doubts. D3's coefficients for Ru switch near these structures, by a step of about 0.08 eV for each such atom, so HSE06-D3(BJ)'s values are less sure.", "r²SCAN+rVV10": -0.68, "rev-vdW-DF2": -0.31, "optB88-vdW": -0.2}, {"member": "bare W(110)", "note": "Its binding on SiO₂ has these doubts. D3's coefficients for Ru switch near these structures, by a step of about 0.08 eV for each such atom, so HSE06-D3(BJ)'s values are less sure.", "r²SCAN+rVV10": -3.43, "rev-vdW-DF2": -2.93, "optB88-vdW": -2.32}, {"member": "bare cubic TaN(100), distorted", "note": "Its binding on TaN(100) has these doubts. The single point of the bound molecule has a force of 0.13 eV/Å, where the run that made its structure had 0.02. That run had no spin, and the single point has moments. Its binding on SiO₂ has these doubts. D3's coefficients for Ru switch near these structures, by a step of about 0.08 eV for each such atom, so HSE06-D3(BJ)'s values are less sure. Our TaN(100) has only three planes, which may be too few. ", "r²SCAN+rVV10": -1.9, "rev-vdW-DF2": -1.56, "optB88-vdW": -1.34}, {"member": "wurtzite CoO(0001) with 5.7 bridging OH per nm² (a model of cobalt's native oxide)", "note": "Its binding on oxidised Co has these doubts. D3's coefficients for Ru switch near these structures, by a step of about 0.12 eV for each such atom, so HSE06-D3(BJ)'s values are less sure. Its binding on SiO₂ has these doubts. D3's coefficients for Ru switch near these structures, by a step of about 0.08 eV for each such atom, so HSE06-D3(BJ)'s values are less sure. On the cobalt oxide, rev-vdW-DF2 and optB88-vdW nearly close the slab's gap (to 0.1 and 0.2 eV, against 0.9 in r²SCAN+rVV10 and 2.6 in HSE06-D3(BJ)), so their values there deserve less trust. For two layers' loss by heat they put the products 0.4 to 1.1 eV (18 to 36%) below r²SCAN+rVV10's, where HSE06-D3(BJ) put them 0.3 eV above.", "r²SCAN+rVV10": 0.2, "rev-vdW-DF2": 0.43, "optB88-vdW": 0.52, "HSE06-D3(BJ)": 0.33}]}]}